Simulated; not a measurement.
{"formula": "SrCo2(AsO4)2", "space_group": "R-3", "property": "lattice thermal conductivity", "of": {"temperature_K": 300}, "method": {"name": "the phonons' Boltzmann equation with three-phonon, four-phonon and isotope scattering but none by spins, and wave-like tunnelling between branches, on forces from r²SCAN+U", "program": "The DFT code, and phono3py 4.13, with our own scripts for the force constants, the four-phonon rates and the isotopes' scattering", "known_error": "In our test of r²SCAN near 300 K on 7 crystals with such strongly damped phonons, it was typically a factor of 1.4 from the measured value, and mostly too low. None of those was a metal or a magnet, or held hydrogen. Our first tests had four-phonon rates from the quartic constants alone. With this record's method, on r²SCAN's or r²SCAN+rVV10's forces from the DFT code, 68 crystals' conductivities near 300 K lay a median of 12% above their measured values, and missed them by a factor of 1.3 on average. Most of those have no molecular ion."}, "notes": ["The crystal is taken as perfectly ordered, and any mixing of its elements on one kind of site, as in a solid solution, would usually lower the conductivity, and greatly if their masses differ widely.", "The conductivity is a mean over directions, for the perfect lattice as it is at 0 K, whether or not that survives to this temperature.", "The force constants were fitted to the forces in 108 randomly displaced supercells, with Born charges found by perturbation theory with PBEsol+U, on the crystal as relaxed in that, with a U of 3.32 eV on Co.", "The forces are those of the ferromagnetic state that was calculated, at 0 K. Heat that the spins carry is left out, and so is their scattering of phonons. That scattering would lower the lattice's part, above all where the spins are disordered. In our test at 300 K, MnF₂, MnO and MnTe, and NiO and Fe₂O₃ with a U, came out at 0.7 to 1.4 times their measured conductivities, but Cr₂O₃ at 3.4 times.", "The strongest bonds set the cubic forces' share, which says little of a loosely held atom.", "The carriers' medians are weighted by the heat that each mode carries, and that of the free path needn't be the product of the other two. These medians follow whichever modes still carry the heat, so more scattering can raise them.", "Branches are counted from the lowest at each wavevector.", "The phonons' mesh has 729 wavevectors, and a listed mode's share of the heat is that of all its equivalent wavevectors together. The modes nearest Γ also stand for the longer waves that the mesh misses, so their shares, and those of the lowest frequencies, depend on the mesh. The four-phonon rates are sampled at random, so the lifetime and share of a mode that is scattered mostly that way can be far off.", "Tunnelling between branches is in the conductivity, and is left out of the shares of the heat and of the medians.", "An element's sites are numbered in the order in which the structure lists them.", "The heat capacity and the diffusivity too are the vibrations' alone.", "Wavevectors q are in the reciprocal axes of the conventional cell.", "The remaining notes are on the crystal's structure and ground state.", "In our tests on oxides, the gap in r²SCAN with a U missed measured ones by 0.5 eV on average, and was about as often too wide as too narrow.", "r²SCAN+U can choose the wrong magnetic order, or give one to a crystal that really has none."], "caution": "Some of these results are doubtful; see the notes after them.", "structure": {"cell": {"a": 4.996, "c": 22.101}, "sites": [["Sr", "3a", 0, 0, 0], ["Co", "6c", 0, 0, 0.1723], ["As", "6c", 0, 0, 0.4201], ["O", "6c", 0, 0, 0.3452], ["O", "18f", 0.0005, 0.3514, 0.778]], "relaxed_in": "r²SCAN+U (U = 2.3 eV on Co)", "starting_structure": "a calculated one from the Open Quantum Materials Database"}, "values": {"conductivity_W_per_m_K": 1.3, "conductivity_by_axis_W_per_m_K": {"a": 1.4, "b": 1.4, "c": 1.1}, "isotopically_pure_conductivity_W_per_m_K": 1.3, "conductivity_in_100_nm_grains_W_per_m_K": 1.2, "conductivity_by_axis_within_one_100_nm_grain_W_per_m_K": {"a": 1.4, "b": 1.4, "c": 1.0}, "frequency_below_which_heat_is_carried_in_100_nm_grains_cm-1": {"50%": 143, "90%": 388}, "percent_of_heat_by_the_lowest_three_branches_in_100_nm_grains": 27, "lattice_thermal_diffusivity_mm2_per_s": 0.5, "isochoric_heat_capacity_MJ_per_m3_K": 2.55, "heat_carriers": {"median_free_path_nm": 1.2, "median_speed_km_per_s": 1.8, "median_lifetime_ps": 0.72, "percent_of_heat_capacity_that_carries_half_the_heat": 9.7}, "frequency_below_which_heat_is_carried_cm-1": {"50%": 139, "90%": 386}, "percent_of_heat_by_frequency_cm-1": {"0 to 50": 23, "50 to 100": 15, "100 to 150": 16, "150 to 200": 15, "200 to 250": 12, "250 to 300": 3, "300 to 350": 2, "350 to 400": 5, "400 to 450": 2, "450 to 500": 3, "over 500": 3}, "percent_of_heat_by_branch": {"1": 12, "2": 12, "3": 5, "4": 4, "5": 6, "6": 6, "7 to 39": 55}, "modes_that_carry_the_most_heat": [{"branch": 1, "at": "q = (0, 1/9, 1/3)", "equivalent_wavevectors": 6, "frequency_cm-1": 25, "speed_km_per_s": 2.4, "lifetime_ps": 11, "percent_of_heat": 2.6}, {"branch": 1, "at": "q = (1/9, 0, 0)", "equivalent_wavevectors": 6, "frequency_cm-1": 24, "speed_km_per_s": 2.8, "lifetime_ps": 6.2, "percent_of_heat": 2.5}, {"branch": 2, "at": "q = (1/9, 0, 0)", "equivalent_wavevectors": 6, "frequency_cm-1": 27, "speed_km_per_s": 3.0, "lifetime_ps": 4.6, "percent_of_heat": 2.2}, {"branch": 2, "at": "q = (0, 1/9, 1/3)", "equivalent_wavevectors": 6, "frequency_cm-1": 28, "speed_km_per_s": 2.6, "lifetime_ps": 5.7, "percent_of_heat": 1.6}, {"branch": 2, "at": "q = (0, 0, 1/3)", "equivalent_wavevectors": 2, "frequency_cm-1": 14, "speed_km_per_s": 2.8, "lifetime_ps": 17, "percent_of_heat": 1.2}, {"branch": 1, "at": "q = (0, 0, 1/3)", "equivalent_wavevectors": 2, "frequency_cm-1": 14, "speed_km_per_s": 2.8, "lifetime_ps": 17, "percent_of_heat": 1.2}, {"branch": 2, "at": "q = (1/9, 0, 1/3)", "equivalent_wavevectors": 6, "frequency_cm-1": 32, "speed_km_per_s": 3.0, "lifetime_ps": 3.0, "percent_of_heat": 1.2}, {"branch": 1, "at": "q = (1/9, 0, 1/3)", "equivalent_wavevectors": 6, "frequency_cm-1": 26, "speed_km_per_s": 2.5, "lifetime_ps": 4.3, "percent_of_heat": 1.1}], "heat_capacity_weighted_anharmonic_linewidth_percent_of_frequency": 5.4, "cubic_forces_at_classical_thermal_displacements_percent_of_harmonic": 16, "four_phonon_percent_of_heat_carrying_phonons_scattering": 25, "tunnelling_percent_of_conductivity": 34}, "ground_state": {"method": "r²SCAN+U", "program": "dft", "energy_above_hull_meV_per_atom": 19, "magnetic_order": "ferromagnetic", "kind_of_order_is_decided_in_this_method": false}, "notes_on_the_results": {"notes": ["The isotopes' scattering is by Tamura's formula, with each atom's density of modes from our own sum over 25,641 wavevectors, in place of phono3py's widths.", "The four-phonon rates are our own sum of the golden rule. Beside the quartic constants, their amplitude has the cubic ones in second order, which cancel much of the quartic term where stiff bonds swing.", "Resonances, which the three-phonon rates already count, are subtracted from the four-phonon ones, and a rate that then falls below zero is set to zero.", "The conductivity along c may not be converged, since the mesh of phonons has no more wavevectors along c than the coarser one that checks it.", "The conductivity would be 38% higher without four-phonon scattering, and unchanged in the relaxation-time approximation.", "Our own correction for the longest sound waves, which phono3py's mesh samples poorly, gives 4% of the conductivity.", "The grains' walls are taken to scatter every phonon. The conductivity in grains includes 0.43 W/(m K) of tunnelling, which was calculated again with the walls' scattering added to the modes' widths. The values by axis within one grain include tunnelling.", "Tunnelling isn't calculated again for the mean values without four-phonon scattering and with one isotope of each element, but is held at 0.43 W/(m K).", "By the fitted force constants, the lowest optical mode at Γ is 59 cm⁻¹, moving the atoms mostly perpendicular to c, with 77% of its kinetic energy on Sr and 14% on O (11% on O1); and the lowest mode of the waves that double the cell, at q = (0, 0, 3/2), is 50 cm⁻¹, moving the atoms mostly perpendicular to c, with 93% of its kinetic energy on Sr. A mode can be low because its atoms are heavy, so these shares needn't show which atom is held most loosely.", "At 300 K its phonons are strongly damped. Heat then also shifts their frequencies, which is left out, and can change the value by a third or more.", "A separate calculation of its harmonic spectrum, by frozen waves, found no imaginary mode at its own wavevectors.", "The remaining notes are on the crystal's structure and ground state.", "The crystal lies 19 meV per atom above another structure of this formula, one from the Materials Project in space group P-1.", "The magnetic order is undecided, since the lowest states are too close to rank with confidence.", "The gap depends on the order: in r²SCAN+U and on the same k-points, another state, with opposed spins and no net moment, has a gap that is 0.09 eV wider."]}, "run_times": {"this_property": ["Drawing of randomly displaced supercells: 2 s on 4 vCPUs (Intel Xeon).", "r²SCAN+U single point, 108 runs (spin-polarised): from 9 s (39 atoms, 2×2×2 k-mesh) to 1.7 min (65 atoms, 6 k-points) on 16 vCPUs, summing to 48 min.", "r²SCAN+U single point, 4 runs (39 atoms, 6 k-points, spin-polarised): 48 to 90 s each on 4 vCPUs (Intel Xeon), summing to 4.6 min.", "PBEsol+U single point, 5 runs (13 atoms, spin-polarised): from 9 s (64 k-points) to 42 s (256 k-points) on 4 vCPUs (Intel Xeon), summing to 90 s.", "PBEsol+U search for the lowest filling of the orbitals, 2 runs (13 atoms, 25 k-points, spin-polarised, light settings): 10 to 54 s each on 4 vCPUs (Intel Xeon).", "PBEsol+U relaxation (13 atoms, 64 k-points, spin-polarised, 5 steps): 15 s on 4 vCPUs (Intel Xeon).", "PBEsol+U single point with band energies (13 atoms, 256 k-points, bands at 79 k-points, spin-polarised): 16 s on 16 vCPUs (Intel Xeon).", "PBEsol+U single point with band energies (13 atoms, 256 k-points, bands at 22 k-points, spin-polarised): 33 s on 4 vCPUs (Intel Xeon).", "PBEsol+U DFPT permittivity and Born charges with their ground state (13 atoms, 108 k-points, further k-points of its own for the field's response, spin-polarised): 39 s on 16 vCPUs (AMD EPYC).", "phono3py and our own script, phonon Boltzmann transport with three-phonon scattering and randomly sampled four-phonon processes, after a fit of force constants to given forces (13 atoms, 729 three-phonon q-points): 11 min on 16 vCPUs (AMD EPYC).", "Together these used 17 vCPU-hours."]}}